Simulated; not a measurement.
{"formula": "Ba7Pt2Au2In", "space_group": "I4/mmm", "property": "a calculation that gave no result", "of": {"calculation": "a calculation of field gradients", "settings": {"element": "Au", "spin_orbit": false}}, "method": {"name": "a calculation of field gradients, for the crystal as relaxed in r²SCAN", "program": "dft"}, "notes": ["The remaining notes are on the crystal's structure and ground state.", "r²SCAN can give a metal moments that are too large, or that the real one lacks, and can choose the wrong order."], "structure": {"cell": {"a": 6.377, "c": 24.999}, "sites": [["Ba", "2a", 0, 0, 0], ["Ba", "4e", 0, 0, 0.2414], ["Ba", "8g", 0, 0.5, 0.1119], ["Pt", "4e", 0, 0, 0.1186], ["Au", "4d", 0, 0.5, 0.25], ["In", "2b", 0, 0, 0.5]], "relaxed_in": "r²SCAN", "starting_structure": "a calculated one from the Alexandria database"}, "ground_state": {"method": "r²SCAN", "program": "dft", "energy_above_hull_meV_per_atom": 87, "magnetic_order": "antiferromagnetic"}, "notes_on_the_results": {"notes": ["The electrons settled in another state when they were calculated again.", "The remaining notes are on the crystal's structure and ground state.", "The crystal's relaxation began in space group Imm2 with 12 atoms in the primitive cell, and ended within 0.03 Å of the higher symmetry of space group I4/mmm."]}, "run_times": {"this_calculation": ["r²SCAN single point with electric field gradients (24 atoms, 196 k-points, spin-polarised, 800 eV cutoff): 21 min on 32 vCPUs (Intel Xeon).", "r²SCAN single point with electric field gradients, 2 runs (24 atoms, 98 k-points, spin-polarised, 800 eV cutoff): 26 to 61 min each on 16 vCPUs (AMD EPYC).", "Together these used 34 vCPU-hours."]}}